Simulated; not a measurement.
{"formula": "SrCaCuO3", "space_group": "Imm2", "property": "magnetic ordering temperature, exchange couplings and magnons", "method": {"name": "r²SCAN linear response, with a classical Monte Carlo", "program": "The DFT code and UppASD 6.0.2", "known_error": "On insulators it came within a fifth of the measured ordering temperature for 10 of 16 in our first test, but within a quarter for only 3 of 11 in a second, where it gave 0.5 to 5 times the measured one."}, "notes": ["The spins are turned slightly, with all the electrons free to relax, and the energy is mapped on E = −Σ J e·e over pairs of unit vectors, so a positive J favours parallel spins.", "The response is on a k-mesh of 135 points, with 132 empty bands and a smearing of 0.05 eV.", "The response leaves out the U with which the crystal was relaxed.", "The Curie–Weiss temperature is much rougher than an ordering temperature, and can have the wrong sign where couplings compete.", "A coupling's neighbours are the number of such pairs that an atom of its first site has, on average.", "With the same couplings, quantum spins S would have mean-field and Curie–Weiss temperatures (S + 1)/S times as large as these classical ones.", "On Cu, r²SCAN's magnons are probably too high, as Sr₂CuO₂Cl₂'s are by over half.", "The remaining notes are on the crystal's structure and ground state.", "In our tests on ten oxides and oxychlorides of divalent Cu, the gap in r²SCAN with a U missed measured ones by 0.4 eV on average, and was from 1.0 too narrow to 0.4 too wide.", "r²SCAN+U can choose the wrong magnetic order, or give one to a crystal that really has none."], "caution": "Some of these results are doubtful; see the notes after them.", "structure": {"cell": {"a": 3.377, "b": 3.858, "c": 12.429}, "sites": [["Sr", "2a", 0, 0, 0], ["Ca", "2a", 0, 0, 0.2969], ["Cu", "2a", 0, 0, 0.6496], ["O", "2a", 0, 0, 0.4889], ["O", "2a", 0, 0, 0.805], ["O", "2b", 0, 0.5, 0.6554]], "relaxed_in": "r²SCAN+U (U = 3 eV on Cu)", "starting_structure": "a calculated one from the Materials Project"}, "values": {"neel_temperature_K": null, "mean_field_temperature_K": 469, "curie_weiss_temperature_K": -355, "model_keeps_the_order": true, "magnon_bandwidth_meV": 475, "fastest_magnon_speed_km_per_s": 280, "mean_spins_with_what_they_induce_μB": {"Cu": 0.57}, "chief_couplings": [{"pair": "Cu–Cu", "distance_Å": 3.38, "neighbours": 2, "spins": "opposed", "J_meV": -0.5}, {"pair": "Cu–Cu", "distance_Å": 3.86, "neighbours": 2, "spins": "opposed", "J_meV": -52.3}, {"pair": "Cu–Cu", "distance_Å": 6.72, "neighbours": 8, "spins": "half opposed", "J_meV": -0.04}, {"pair": "Cu–Cu", "distance_Å": 7.72, "neighbours": 2, "spins": "parallel", "J_meV": 7.6}]}, "ground_state": {"method": "r²SCAN+U", "program": "dft", "energy_above_hull_meV_per_atom": 21, "magnetic_order": "antiferromagnetic"}, "notes_on_the_results": {"notes": ["In this calculation it is an insulator.", "All of one atom's couplings add up to: Cu +121 meV. In such a sum each counts as positive where it favours this order. The model fades them out between 7 and 14 Å, and each sum is of the faded ones, though the chief couplings are given whole. In the model, parallel spins lie 107 meV per spin above this order, with the structure held.", "In the model this order is stable against every small turn, so no spiral, canting or other order lies lower.", "In a classical Monte Carlo (UppASD) it orders at 57 K, against 469 K in mean field. Its couplings of over a twentieth of the strongest join the spins only into chains. The Monte Carlo's figure then rests on what little holds the order together, and on the shape of the sample that was simulated, so it isn't given as a value. Whether and where the real crystal orders would also depend on quantum fluctuations and on the anisotropy, which is left out.", "The magnons are from linear spin-wave theory without anisotropy. The long waves' speed in the slowest direction couldn't be settled."]}, "run_times": {"this_property": ["r²SCAN single point (12 atoms, 108 k-points, spin-polarised, light settings): 55 s on 4 vCPUs (AMD EPYC).", "r²SCAN single point with exchange couplings (12 atoms, 135 k-points, spin-polarised): 2.5 min on 16 vCPUs (AMD EPYC).", "UppASD, classical Heisenberg Monte Carlo temperature scan with the model's ground state and spin waves (2 spins and 136 couplings per cell, supercells of some thousands of spins): 14 s on 16 vCPUs (Intel Xeon).", "Together these used 48 vCPU-minutes."]}}